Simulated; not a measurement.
{"formula": "CrN", "space_group": "Fm-3m", "property": "the electronic and static permittivities, Born charges and optical vibrations at Γ", "method": {"name": "the dielectric response, starting from the crystal as relaxed in r²SCAN0", "program": "our DFT code", "run_in": "PBEsol+U", "as_run": ["Perturbation theory here doesn't take r²SCAN0 with spin, so the crystal was relaxed again in PBEsol+U, with a U of 2.8 eV on Cr. Its cell is then 0.2% smaller, and its gap on the k-mesh is 0.32 eV."], "in_general": "Perturbation theory gives the electronic permittivity and Born charges, without dispersion corrections. Where it can't take the ground state's functional, the crystal is relaxed in another. Harmonic vibrations give the ions' part. Against measurements, r²SCAN's electronic permittivity was typically 5% off (HSE06's 2%), at worst 31% high or 66% low, and the top frequency 3%. Across 120 crystals, r²SCAN's static permittivity was typically 4% off below 20, and 21% above. Our DFT code gives the electrons' response and force constants. A repeat uses VASP. Our own scripts take slopes where VASP gives only forces or Berry phases, impose symmetry and sum rules, find the modes, and apply Gonze and Lee's formulas.", "caveats": ["In our tests on other crystals, without a U, PBEsol's electronic permittivity was typically 10% above measurement, and more at narrow gaps."]}, "notes": ["Our DFT code calculated the response to a field and the vibrations at Γ by perturbation theory in PBEsol+U, for the relaxed crystal, in its magnetic order and averaged over that order's domains."], "structure": {"cell": {"a": 4.146}, "sites": [["Cr", "4a", 0, 0, 0], ["N", "4b", 0.5, 0.5, 0.5]], "relaxed_in": "r²SCAN0", "starting_structure": "a measured one from the Crystallography Open Database"}, "values": {"electronic_permittivity": 20.28, "static_permittivity": 51.9, "refractive_index": 4.503, "birefringence": 0, "lowest_optical_vibration_at_Γ_in_cm⁻¹": 396, "highest_vibration_at_Γ_without_the_longitudinal_shift_in_cm⁻¹": 396, "highest_vibration_at_Γ_with_the_longitudinal_shift_in_cm⁻¹": 634}, "notes_on_the_results": {"notes": ["Perturbation theory here doesn't take r²SCAN0 with spin, so the crystal was relaxed again in PBEsol+U, with a U of 2.8 eV on Cr. Its cell is then 0.2% smaller, and its gap on the k-mesh is 0.32 eV. In our tests on other crystals, without a U, PBEsol's electronic permittivity was typically 10% above measurement, and more at narrow gaps.", "Electronic permittivity ε∞, with the ions held: 20.28. Well below the gap and above the vibrations, the mean gives a refractive index of 4.503.", "Born charges in e, as means over directions: Cr +4.45, N −4.45.", "Static permittivity, with the ions free and the cell held: 51.9. The ions' part comes from the vibration at 396 cm⁻¹, whose kinetic energy is 79% N and 21% Cr.", "Optical vibrations at Γ, without the longitudinal shift, in cm⁻¹: 396* (×3). Those marked * are infrared-active. With the field that a long polar wave brings, the highest frequency in any direction is 634 cm⁻¹."]}, "run_times": {"this_calculation": ["Our DFT code, PBEsol+U single point, 14 runs (8 atoms, spin-polarised): from 2 s (80 k-points, light settings) to 14 s (640 k-points) on 4 vCPUs (AMD EPYC), summing to 79 s.", "Our DFT code, PBEsol+U search for the lowest filling of the orbitals, 2 runs (8 atoms, 32 k-points, spin-polarised, light settings): 1 s each on 4 vCPUs (AMD EPYC).", "Our DFT code, PBEsol+U relaxation (8 atoms, 240 k-points, spin-polarised, 9 steps): 56 s on 4 vCPUs (AMD EPYC).", "Our DFT code, PBEsol+U single point with band energies (8 atoms, 540 k-points, bands at 301 k-points, spin-polarised): 7 s on 16 vCPUs (AMD EPYC).", "Our DFT code, PBEsol+U single point with band energies, 3 runs (8 atoms, 540 k-points, spin-polarised): from 10 s (bands at 10 k-points) to 11 s (bands at 28 k-points) on 4 vCPUs (AMD EPYC), summing to 31 s.", "Our DFT code, PBEsol+U DFPT Γ-point phonons, permittivity and Born charges with their ground state (8 atoms, 540 k-points, 6,048-point k-mesh for the field's response in a reduced basis, spin-polarised): 6.8 min on 32 vCPUs (AMD EPYC).", "Together these used 3.8 vCPU-hours."]}}